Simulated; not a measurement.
{"formula": "Ni2AlSi2", "space_group": "P-3m1", "property": "relaxed structure and formation energy", "method": {"name": "r²SCAN", "program": "dft", "known_error": "On alloys and other crystals with few anions or none in our tests, it missed measured formation enthalpies by 0.05 eV per atom and volumes by 1.5% on average. Its competing phases and elements may have used any of our builds. Put on one zero, their energies agreed within 0.13 meV per atom in nine of ten, but about one magnetic run in fifty ended in another state."}, "notes": ["A learned potential took the relaxation's first steps, and DFT finished it. No distortion of lower symmetry was looked for, except any that an order of spins or orbitals brings, so the crystal may be unstable against one.", "The hull is built from a list of measured and predicted phases of these elements, in the same method. Most of those were relaxed by a learned potential and then loosely by DFT, which in a few left the potential's cell as it was.", "In our tests the cohesive energies of 22 transition metals missed by 0.4 eV per atom on average, and a compound carries its elements' errors in proportion.", "The states at the Fermi level are averaged over about 0.1 eV.", "The formation energy is relative to ferromagnetic fcc Ni, fcc Al and diamond Si.", "Our list of phases has no other structure of this formula, so none was compared."], "values": {"formation_energy_eV_per_atom": -0.423, "energy_above_hull_meV_per_atom": 97, "cohesive_energy_eV_per_atom": 4.87, "band_gap_eV": 0.0, "states_at_fermi_level_per_eV_per_atom": 0.24, "unenhanced_sommerfeld_coefficient_mJ_per_K2_per_mol_of_atoms": 0.56, "density_g_per_cm3": 5.32, "volume_Å3_per_atom": 12.51, "magnetic_order": "none", "dimensions_of_bonding": 3, "is_polar": false, "nearest_neighbours_Å": {"Ni–Si": 2.25, "Ni–Al": 2.42}, "neighbours": {"Ni": "5 Si (1 at 2.25, 3 at 2.40 and 1 at 2.42 Å) and 3 Al at 2.42 Å", "Al": "6 Ni at 2.42 Å and 6 Si at 2.78 Å", "Si": "5 Ni (1 at 2.25, 3 at 2.40 and 1 at 2.42 Å), 3 Si at 2.71 Å and 3 Al at 2.78 Å"}, "shortest_distances_of_other_pairs_Å": {"Ni–Ni": 2.8, "Al–Al": 3.94}, "lowest_mixture_of_other_formulas": [{"formula": "Ni2AlSi3", "space_group": "P-4m2", "share_of_atoms": 0.6, "formation_energy_eV_per_atom": -0.478, "structure_is_from": "our own calculations"}, {"formula": "Ni2AlSi", "space_group": "P6_3/mmc", "share_of_atoms": 0.4, "formation_energy_eV_per_atom": -0.584, "structure_is_from": "Alexandria"}], "energy_above_that_mixture_meV_per_atom": 97}, "structure": {"cell": {"a": 3.935, "c": 4.664}, "sites": [["Ni", "2d", "1/3", "2/3", 0.176], ["Al", "1a", 0, 0, 0], ["Si", "2d", "1/3", "2/3", 0.6575]], "relaxed_in": "r²SCAN", "before_relaxation": {"source": "a calculated one from the Alexandria database", "space_group": "P-3m1", "cell": {"a": 3.969, "c": 4.717}, "sites": [["Ni", "2d", "1/3", "2/3", 0.1779], ["Al", "1a", 0, 0, 0], ["Si", "2d", "1/3", "2/3", 0.6591]]}}, "notes_on_the_results": {"notes": ["The relaxed crystal is itself among the listed phases, one built by analogy with a form of Co₂AlSi₂.", "No lower state came from starting with parallel spins."]}, "run_times": {"relaxation_and_ground_state": ["The learned potential PET-OMat, first guess at the structure, which DFT may not use (5 atoms): 14 s on 4 vCPUs (Intel Xeon).", "r²SCAN single point, 5 runs (5 atoms): from 7 s (486 k-points, light settings) to 14 s (1,764 k-points) on 4 vCPUs (Intel Xeon), summing to 50 s.", "r²SCAN relaxation (5 atoms, 800 k-points, 5 steps): 17 s on 4 vCPUs (Intel Xeon).", "r²SCAN relaxation (5 atoms, 1,764 k-points, 4 steps): 8 s on 16 vCPUs (Intel Xeon).", "r²SCAN single point with band energies (5 atoms, 900 k-points, bands at 394 k-points): 7 s on 4 vCPUs (AMD EPYC).", "Together these used 8.0 vCPU-minutes."]}}